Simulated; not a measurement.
{"material": "amorphous Al₂Si₂O₇ on monolayer MoS₂", "family": "amorphous insulators on monolayer channels", "design": {"channel": "MoS2", "host": "Al", "guest": "Si", "share": 0.5, "nitrogen": 0}, "what": "one periodic stack of amorphous Al₂Si₂O₇ and monolayer MoS₂, with two interfaces", "formula": "Al24Mo12H8O88S24Si24", "method": "A stack is periodic, with one perfect trigonal prismatic sheet of 12 formula units between the two faces of a film of the insulator. The film was melted and quenched alone by the learned potential PET-MAD, with every mass set to 25 u, and four hydrogens on each face, which extra anions balance (two H₂O in an oxide). Restraints kept it within 21 Å, the anions apart, and each hydrogen on an anion near its face. That potential, with D3's dispersion, laid the sheet on the film and set the stack's height. Then r²SCAN+rVV10 relaxed its atoms for up to about eight steps at Γ, and r²SCAN at one other k-point lined up the sheet and the film's middle by the potentials at their atoms. The insulator's edges are medians over 6 cells of the glass alone, which PET-MAD quenched and r²SCAN relaxed. They are from PBE0 with 1/ε∞ of exact exchange, in one snapshot of PET-MAD's zero-point and 300 K vibrations. The sheet is cut from the 2H crystal, as r²SCAN+rVV10 relaxes that. Its edges are the free sheet's in HSE06, each moved as spin–orbit coupling moves r²SCAN's. The code is our DFT code, but for the crystal, the spin–orbit shifts and the glass's ε∞, which are VASP's.", "check_against_measurements": {"summary": "This method failed its check, against 20 barriers for holes by photoemission on MoS₂ and WS₂ of one or more layers. A change of insulator was 1.31 eV off (root mean square), where 0.5 was allowed and predicting no change gives 1.28. The values were 1.0 eV off, and the worst, one each of TiO₂ and ZnO, 2.5 eV. Three changes of channel on silica were 0.95 eV off, against 0.57. Six conduction edges by internal photoemission were from 0.4 eV too low to 1.4 eV too high. These figures are from before hydrogen was tethered to the anions in the melt. The channel's gap, which the barrier for electrons subtracts, is unchecked, as are the density, the permittivity and the bonds.", "properties": {}}, "caveats": ["The barriers rest on the dipoles of the film's faces, which the potential and the assumed amount of hydrogen set, and the standard errors leave that out. The potential feels no long-range field, and nothing keeps a film unpolarised. So a stack's barriers are for the film's middle, between faces whose own can differ by 2 eV. An insulator that is grown on a sheet may meet it quite differently, and its screening of the sheet's gap isn't included.", "A stack has a gap if r²SCAN gives it over 0.3 eV at its one k-point. The others are averaged in, and the mean is unsound if they are the majority.", "By our own rule, a cell is partly crystallised if its cations' strongest Bragg peak is over half a perfect crystal's. Glassy ones have 0.15 to 0.4 of it, and some lie between.", "The hybrid's gaps of these glasses can miss those of real films by about 2 eV either way. Silica's is 9.9 eV against a measured 8.9 (Afanas'ev and Stesmans, 2000).", "The quick quench leaves defects in some films, such as molecules of water, or silicon with under four anions."], "against_photoemission": "This very pair wasn't compared. In the check's Al₂O₃ on monolayer MoS₂, the insulator's conduction edge over the channel's valence edge is 0.31 eV above one group's measured value, and the barrier for holes is 0.61 eV below one group's measured value. In the check's Al₂O₃ on multilayer MoS₂, the barrier for holes is within 0.1 eV of the median of 2 series of measurements (whose values span 0.0 eV). In the check's SiO₂ on monolayer MoS₂, the insulator's conduction edge over the channel's valence edge is 1.41 eV above one group's measured value. In the check's SiO₂ on multilayer MoS₂, the insulator's conduction edge over the channel's valence edge is 0.97 eV above one group's measured value. In the check's Al₀.₅₇Hf₀.₄₃O₁.₇₂ on multilayer MoS₂, the barrier for holes is 0.18 eV below one group's measured value. In the check's Al₀.₇₁Hf₀.₂₉O₁.₆₅ on multilayer MoS₂, the barrier for holes is 0.25 eV below one group's measured value. This design may miss by another amount.", "this_stack": {"electron_barrier_ev": 2.583, "hole_barrier_ev": 3.882, "r2scan_gap_at_one_k_point_ev": 2.11}, "mean_of_all_stacks": {"electron_barrier_ev": 2.692, "hole_barrier_ev": 3.774, "percent_with_a_gap": 100.0}, "partly_crystallised": false, "strongest_bragg_peak_of_the_cations": 0.26, "closest_pair_across_without_hydrogen": {"atoms": "S–O", "angstrom": 2.78}, "hydrogens_on_no_anion": 0, "oxygens_with_two_or_more_hydrogens": 1, "silicons_with_under_four_anions": 0, "quench_ps": 14.1, "structure_from_learned_potential": {"lattice_angstrom": [[11.0, 0.0, 0.0], [-5.5, 9.526, 0.0], [0.0, 0.0, 26.517]], "sites_fractional": [["Mo", 0.1505, 0.6788, 0.0657], ["S", 0.8192, 0.3453, 0.0063], ["S", 0.8165, 0.3444, 0.1236], ["Mo", 0.3158, 0.0108, 0.064], ["S", 0.9848, 0.6778, 0.0064], ["S", 0.9832, 0.6783, 0.1239], ["Mo", 0.15, 0.1772, 0.0648], ["S", 0.818, 0.8448, 0.0062], ["S", 0.8193, 0.846, 0.1232], ["Mo", 0.3171, 0.5103, 0.0654], ["S", 0.9839, 0.1781, 0.0065], ["S", 0.9837, 0.177, 0.1238], ["Mo", 0.4847, 0.8454, 0.0648], ["S", 0.1504, 0.5122, 0.008], ["S", 0.1506, 0.5114, 0.1242], ["Mo", 0.4834, 0.3438, 0.0643], ["S", 0.1495, 0.0114, 0.0057], ["S", 0.1504, 0.0109, 0.1233], ["Mo", 0.652, 0.678, 0.0649], ["S", 0.3165, 0.3448, 0.0063], ["S", 0.3174, 0.3434, 0.1235], ["Mo", 0.8178, 0.0112, 0.0648], ["S", 0.4839, 0.6772, 0.0067], ["S", 0.4847, 0.6787, 0.1233], ["Mo", 0.6506, 0.1776, 0.0643], ["S", 0.3173, 0.8445, 0.0066], ["S", 0.3184, 0.8466, 0.1236], ["Mo", 0.8184, 0.5112, 0.0649], ["S", 0.4839, 0.1781, 0.0055], ["S", 0.4811, 0.176, 0.1216], ["Mo", 0.9845, 0.8446, 0.0647], ["S", 0.6519, 0.5113, 0.0061], ["S", 0.6506, 0.5097, 0.1234], ["Mo", 0.9837, 0.3437, 0.0655], ["S", 0.6513, 0.0108, 0.006], ["S", 0.6511, 0.012, 0.1233], ["Si", 0.4784, 0.7234, 0.6976], ["O", 0.5283, 0.2845, 0.5275], ["O", 0.8559, 0.1703, 0.8744], ["O", 0.5848, 0.2415, 0.2154], ["O", 0.3074, 0.5865, 0.5994], ["O", 0.2291, 0.2649, 0.2513], ["O", 0.298, 0.7118, 0.905], ["Si", 0.0233, 0.2049, 0.59], ["O", 0.6939, 0.9236, 0.5454], ["O", 0.0765, 0.1155, 0.7551], ["Si", 0.0506, 0.9956, 0.7993], ["O", 0.2332, 0.7829, 0.5938], ["O", 0.7792, 0.7254, 0.3043], ["Si", 0.5486, 0.7138, 0.8078], ["O", 0.6826, 0.262, 0.6], ["O", 0.5301, 0.3952, 0.2828], ["O", 0.7395, 0.3052, 0.7835], ["O", 0.2221, 0.2252, 0.3406], ["O", 0.6427, 0.121, 0.5155], ["O", 0.2636, 0.8918, 0.3544], ["O", 0.2243, 0.937, 0.5176], ["Si", 0.0042, 0.4278, 0.5293], ["O", 0.0997, 0.0811, 0.4708], ["O", 0.8125, 0.5608, 0.7981], ["Si", 0.5428, 0.1367, 0.864], ["Si", 0.8384, 0.3185, 0.6211], ["Al", 0.1215, 0.7754, 0.387], ["O", 0.5788, 0.628, 0.4034], ["Si", 0.5709, 0.1836, 0.5566], ["Al", 0.011, 0.4471, 0.7051], ["Al", 0.1482, 0.2654, 0.484], ["O", 0.1513, 0.5507, 0.5109], ["Al", 0.8104, 0.6895, 0.7618], ["Si", 0.8827, 0.4659, 0.8031], ["O", 0.7912, 0.7038, 0.6972], ["O", 0.5067, 0.3689, 0.4134], ["Si", 0.4493, 0.6488, 0.3844], ["Al", 0.8141, 0.0203, 0.8385], ["O", 0.5767, 0.0392, 0.8291], ["O", 0.7239, 0.0538, 0.3591], ["O", 0.9682, 0.0161, 0.8447], ["Al", 0.1971, 0.5609, 0.4488], ["O", 0.0378, 0.2876, 0.5321], ["O", 0.0824, 0.8753, 0.4325], ["O", 0.4626, 0.4381, 0.5885], ["Al", 0.1911, 0.3568, 0.3669], ["Si", 0.7588, 0.004, 0.4156], ["O", 0.0231, 0.2716, 0.3307], ["O", 0.4467, 0.1728, 0.3493], ["O", 0.4249, 0.6049, 0.845], ["O", 0.366, 0.6672, 0.4304], ["Si", 0.2541, 0.6751, 0.6312], ["O", 0.0445, 0.7914, 0.2515], ["O", 0.952, 0.4425, 0.584], ["O", 0.5228, 0.7917, 0.3503], ["Al", 0.9414, 0.908, 0.4515], ["Al", 0.1581, 0.3015, 0.7608], ["Al", 0.9045, 0.5323, 0.4037], ["O", 0.4273, 0.8647, 0.5205], ["O", 0.932, 0.4446, 0.8575], ["O", 0.1716, 0.4288, 0.9016], ["Al", 0.4896, 0.4863, 0.7383], ["O", 0.7745, 0.5602, 0.4284], ["O", 0.6187, 0.63, 0.7769], ["O", 0.8965, 0.984, 0.6765], ["Si", 0.5965, 0.9349, 0.3185], ["O", 0.805, 0.0743, 0.7686], ["O", 0.3039, 0.0703, 0.2756], ["O", 0.116, 0.3407, 0.8184], ["O", 0.8587, 0.838, 0.5067], ["O", 0.0431, 0.2998, 0.7139], ["Si", 0.5828, 0.2716, 0.7593], ["O", 0.1713, 0.2926, 0.6176], ["O", 0.1236, 0.5761, 0.6654], ["Al", 0.6781, 0.3436, 0.2651], ["O", 0.6114, 0.1964, 0.4259], ["O", 0.5594, 0.379, 0.7284], ["O", 0.8449, 0.3626, 0.678], ["O", 0.7886, 0.5282, 0.2606], ["O", 0.8443, 0.9248, 0.4047], ["Al", 0.7773, 0.2567, 0.4506], ["Al", 0.3354, 0.4555, 0.6203], ["O", 0.091, 0.6235, 0.4209], ["Si", 0.467, 0.3941, 0.5314], ["O", 0.3887, 0.0874, 0.8882], ["O", 0.8549, 0.151, 0.4433], ["O", 0.6755, 0.9259, 0.2705], ["O", 0.322, 0.2938, 0.8695], ["Si", 0.8274, 0.8993, 0.5569], ["O", 0.6638, 0.7011, 0.2257], ["Si", 0.6149, 0.5253, 0.4363], ["O", 0.889, 0.201, 0.6168], ["Al", 0.792, 0.8653, 0.2663], ["O", 0.8639, 0.3606, 0.392], ["O", 0.9687, 0.6608, 0.3521], ["O", 0.6643, 0.2254, 0.9031], ["O", 0.6191, 0.9216, 0.4502], ["O", 0.6337, 0.8144, 0.6762], ["O", 0.4283, 0.5494, 0.6857], ["O", 0.4759, 0.7458, 0.7585], ["O", 0.7906, 0.7966, 0.6044], ["O", 0.7644, 0.2744, 0.2953], ["O", 0.1563, 0.3754, 0.4319], ["O", 0.4335, 0.0514, 0.5806], ["Al", 0.0039, 0.337, 0.8668], ["O", 0.0064, 0.5046, 0.7641], ["Al", 0.0793, 0.1678, 0.2933], ["Al", 0.6535, 0.573, 0.2693], ["O", 0.3808, 0.7727, 0.6707], ["O", 0.4976, 0.2317, 0.8175], ["Si", 0.3358, 0.1675, 0.8487], ["O", 0.3108, 0.3186, 0.5076], ["O", 0.3356, 0.3957, 0.7729], ["O", 0.6702, 0.8484, 0.8353], ["O", 0.213, 0.0483, 0.8154], ["O", 0.3432, 0.1031, 0.4391], ["Si", 0.3257, 0.9031, 0.5541], ["O", 0.9625, 0.8446, 0.7758], ["Al", 0.8522, 0.2502, 0.342], ["Si", 0.7831, 0.822, 0.6646], ["O", 0.3363, 0.5164, 0.3505], ["O", 0.9558, 0.011, 0.2709], ["Si", 0.3683, 0.0178, 0.319], ["Al", 0.9325, 0.11, 0.7199], ["Al", 0.9174, 0.684, 0.2921], ["O", 0.9721, 0.0482, 0.57], ["O", 0.8804, 0.3946, 0.49], ["Si", 0.594, 0.9509, 0.5085], ["Si", 0.2028, 0.0087, 0.4685], ["O", 0.5736, 0.5244, 0.4949], ["Al", 0.2888, 0.4264, 0.8483], ["Al", 0.6676, 0.1078, 0.7725], ["O", 0.55, 0.126, 0.7336], ["Si", 0.4841, 0.2141, 0.4093], ["O", 0.4918, 0.9888, 0.3019], ["Al", 0.3569, 0.2468, 0.2948], ["H", 0.5884, 0.1567, 0.2112], ["H", 0.2277, 0.2509, 0.2153], ["H", 0.1149, 0.8884, 0.2563], ["H", 0.6071, 0.6985, 0.1974], ["H", 0.255, 0.7562, 0.8869], ["H", 0.1987, 0.5241, 0.9127], ["H", 0.7472, 0.2115, 0.8951], ["H", 0.3587, 0.7004, 0.8808]]}, "structure_after_r2scan": {"lattice_angstrom": [[11.0, 0.0, 0.0], [-5.5, 9.526, 0.0], [0.0, 0.0, 26.517]], "sites_fractional": [["Mo", 0.1357, 0.7035, 0.0655], ["S", 0.8035, 0.3699, 0.006], ["S", 0.8015, 0.3689, 0.1237], ["Mo", 0.3017, 0.0361, 0.0639], ["S", 0.9698, 0.7029, 0.006], ["S", 0.9684, 0.7029, 0.124], ["Mo", 0.1352, 0.2024, 0.0645], ["S", 0.8019, 0.8693, 0.0059], ["S", 0.8035, 0.8709, 0.1236], ["Mo", 0.3021, 0.5359, 0.0654], ["S", 0.9686, 0.2032, 0.0059], ["S", 0.969, 0.2022, 0.1238], ["Mo", 0.4687, 0.8695, 0.0651], ["S", 0.1351, 0.5368, 0.0072], ["S", 0.1353, 0.5362, 0.1244], ["Mo", 0.4685, 0.3688, 0.064], ["S", 0.1346, 0.0359, 0.0052], ["S", 0.1361, 0.0361, 0.1234], ["Mo", 0.6362, 0.7026, 0.0651], ["S", 0.3017, 0.37, 0.0058], ["S", 0.3022, 0.368, 0.1236], ["Mo", 0.8021, 0.0364, 0.0648], ["S", 0.4693, 0.7023, 0.0065], ["S", 0.4695, 0.7029, 0.1241], ["Mo", 0.6351, 0.203, 0.0643], ["S", 0.3021, 0.8689, 0.006], ["S", 0.3027, 0.8713, 0.1239], ["Mo", 0.8031, 0.536, 0.0647], ["S", 0.4691, 0.2031, 0.0049], ["S", 0.4663, 0.2019, 0.122], ["Mo", 0.969, 0.8694, 0.0647], ["S", 0.6366, 0.5367, 0.0056], ["S", 0.635, 0.5334, 0.1232], ["Mo", 0.9688, 0.3693, 0.0653], ["S", 0.6348, 0.0353, 0.0058], ["S", 0.6354, 0.0371, 0.1236], ["Si", 0.4823, 0.7172, 0.6973], ["O", 0.5308, 0.2771, 0.5272], ["O", 0.859, 0.1661, 0.8744], ["O", 0.5837, 0.2249, 0.2167], ["O", 0.3074, 0.5771, 0.5994], ["O", 0.2322, 0.2575, 0.2505], ["O", 0.309, 0.716, 0.9084], ["Si", 0.0277, 0.1985, 0.5898], ["O", 0.699, 0.918, 0.5455], ["O", 0.077, 0.1097, 0.7567], ["Si", 0.0525, 0.9898, 0.8006], ["O", 0.2368, 0.7757, 0.5936], ["O", 0.7832, 0.7163, 0.3029], ["Si", 0.5508, 0.708, 0.8078], ["O", 0.689, 0.2579, 0.5987], ["O", 0.5343, 0.3873, 0.2811], ["O", 0.7418, 0.2992, 0.7844], ["O", 0.228, 0.2184, 0.3395], ["O", 0.6459, 0.1138, 0.5148], ["O", 0.2666, 0.8842, 0.3538], ["O", 0.2289, 0.929, 0.5172], ["Si", 0.0099, 0.4215, 0.5292], ["O", 0.1048, 0.0743, 0.4704], ["O", 0.8139, 0.5551, 0.7983], ["Si", 0.5446, 0.1322, 0.8645], ["Si", 0.8438, 0.3132, 0.6205], ["Al", 0.1242, 0.7674, 0.3861], ["O", 0.5834, 0.6214, 0.4035], ["Si", 0.5752, 0.1771, 0.556], ["Al", 0.0139, 0.4409, 0.7054], ["Al", 0.1527, 0.2586, 0.4835], ["O", 0.1562, 0.544, 0.51], ["Al", 0.8128, 0.6841, 0.7621], ["Si", 0.8845, 0.4604, 0.8034], ["O", 0.7963, 0.6984, 0.6973], ["O", 0.5072, 0.361, 0.4131], ["Si", 0.4543, 0.6424, 0.384], ["Al", 0.8169, 0.0144, 0.8398], ["O", 0.5778, 0.0332, 0.8303], ["O", 0.7291, 0.0484, 0.3594], ["O", 0.9705, 0.0092, 0.8463], ["Al", 0.2013, 0.5541, 0.4479], ["O", 0.0439, 0.2817, 0.5321], ["O", 0.0866, 0.8679, 0.4321], ["O", 0.4661, 0.4325, 0.5883], ["Al", 0.1972, 0.3497, 0.3661], ["Si", 0.7634, 0.9971, 0.4157], ["O", 0.0287, 0.2646, 0.3304], ["O", 0.451, 0.1655, 0.349], ["O", 0.4269, 0.5991, 0.8447], ["O", 0.37, 0.6615, 0.4296], ["Si", 0.2571, 0.6681, 0.6312], ["O", 0.0508, 0.7815, 0.2514], ["O", 0.9607, 0.4375, 0.5843], ["O", 0.5298, 0.7855, 0.3501], ["Al", 0.9461, 0.9014, 0.4513], ["Al", 0.1605, 0.296, 0.7618], ["Al", 0.9081, 0.5243, 0.403], ["O", 0.4319, 0.8572, 0.5206], ["O", 0.9351, 0.4404, 0.8577], ["O", 0.1744, 0.4269, 0.9024], ["Al", 0.492, 0.4796, 0.7385], ["O", 0.7762, 0.5486, 0.428], ["O", 0.6212, 0.6247, 0.7765], ["O", 0.8995, 0.9788, 0.6771], ["Si", 0.6025, 0.9292, 0.3187], ["O", 0.8063, 0.067, 0.7694], ["O", 0.3077, 0.0623, 0.2752], ["O", 0.1194, 0.3362, 0.8194], ["O", 0.8632, 0.8317, 0.5065], ["O", 0.0447, 0.2934, 0.715], ["Si", 0.5856, 0.2654, 0.7595], ["O", 0.1752, 0.2852, 0.6179], ["O", 0.1282, 0.5716, 0.6666], ["Al", 0.6824, 0.3352, 0.2637], ["O", 0.6171, 0.1927, 0.4256], ["O", 0.5635, 0.3738, 0.7285], ["O", 0.8487, 0.3563, 0.6775], ["O", 0.7918, 0.5202, 0.2584], ["O", 0.8495, 0.9186, 0.4044], ["Al", 0.7819, 0.2496, 0.4509], ["Al", 0.3388, 0.4487, 0.6206], ["O", 0.0946, 0.6162, 0.4201], ["Si", 0.4707, 0.3877, 0.5313], ["O", 0.3908, 0.0831, 0.8886], ["O", 0.8591, 0.1431, 0.4441], ["O", 0.6822, 0.922, 0.2706], ["O", 0.3248, 0.2896, 0.8699], ["Si", 0.8323, 0.8932, 0.5567], ["O", 0.6651, 0.6961, 0.2256], ["Si", 0.6175, 0.5169, 0.436], ["O", 0.8923, 0.1941, 0.6161], ["Al", 0.7959, 0.8582, 0.266], ["O", 0.8706, 0.3532, 0.3924], ["O", 0.9707, 0.6516, 0.3514], ["O", 0.6665, 0.2247, 0.9029], ["O", 0.6231, 0.9144, 0.45], ["O", 0.6377, 0.8078, 0.6759], ["O", 0.4318, 0.5437, 0.6856], ["O", 0.4786, 0.74, 0.7582], ["O", 0.7961, 0.7914, 0.6045], ["O", 0.7718, 0.272, 0.2955], ["O", 0.162, 0.3683, 0.4312], ["O", 0.4386, 0.0445, 0.5805], ["Al", 0.0066, 0.3329, 0.8677], ["O", 0.0076, 0.4994, 0.764], ["Al", 0.084, 0.1603, 0.2929], ["Al", 0.6572, 0.5651, 0.2673], ["O", 0.3861, 0.767, 0.6697], ["O", 0.4992, 0.2261, 0.8175], ["Si", 0.3381, 0.1631, 0.8491], ["O", 0.3149, 0.3122, 0.5073], ["O", 0.3379, 0.3879, 0.7723], ["O", 0.6722, 0.843, 0.8353], ["O", 0.2154, 0.0429, 0.816], ["O", 0.3482, 0.0947, 0.4389], ["Si", 0.3303, 0.896, 0.554], ["O", 0.9641, 0.8388, 0.7768], ["Al", 0.8584, 0.2446, 0.3417], ["Si", 0.7878, 0.8166, 0.6647], ["O", 0.3414, 0.5101, 0.3501], ["O", 0.9609, 0.0019, 0.2713], ["Si", 0.3725, 0.0108, 0.3187], ["Al", 0.9344, 0.1035, 0.721], ["Al", 0.9207, 0.6747, 0.2909], ["O", 0.977, 0.0421, 0.5696], ["O", 0.8838, 0.386, 0.4909], ["Si", 0.5986, 0.9441, 0.5084], ["Si", 0.2074, 0.0012, 0.4682], ["O", 0.5772, 0.5176, 0.4947], ["Al", 0.2907, 0.4227, 0.8501], ["Al", 0.6689, 0.1004, 0.7737], ["O", 0.5536, 0.12, 0.7341], ["Si", 0.4881, 0.2073, 0.4088], ["O", 0.4967, 0.9817, 0.3026], ["Al", 0.3612, 0.2394, 0.2929], ["H", 0.5939, 0.1442, 0.2109], ["H", 0.231, 0.2509, 0.2142], ["H", 0.1203, 0.8793, 0.2546], ["H", 0.6063, 0.6966, 0.1986], ["H", 0.2631, 0.7578, 0.8903], ["H", 0.2023, 0.5204, 0.9156], ["H", 0.749, 0.2111, 0.8955], ["H", 0.3663, 0.7015, 0.8837]]}, "definitions": "The barrier for holes is the channel's valence edge less the insulator's, and that for electrons is the insulator's conduction edge less the channel's. By our own rule, the glass's valence edge passes over one filled level for every 20 anions, which in oxides usually puts it 0.2 to 0.7 eV under the highest, and with nitrogen can put it further. Its conduction edge passes over up to as many empty levels that are spread over fewer than ten atoms.", "run_times": ["r²SCAN and HSE06 on the channel in our DFT code, 2 runs (3 to 12 atoms): 8 to 30 s each on 16 vCPUs (AMD EPYC, Intel Xeon).", "melt, quench and vibrations of the glass with PET-MAD, 6 runs (121 atoms): 1,973 to 2,787 s each on 4 vCPUs (AMD EPYC).", "r²SCAN relaxation of the glass in our DFT code, 6 runs (121 atoms): 88 to 274 s each on 16 vCPUs (AMD EPYC).", "levels of the glass in our DFT code, once with HSE06 and twice with dielectric-dependent PBE0, 6 runs (121 atoms): 221 to 248 s each on 16 vCPUs (AMD EPYC).", "melt and quench of the film with PET-MAD, 16 runs (144 atoms): 880 to 1,830 s each on 4 vCPUs (AMD EPYC, Intel Xeon).", "relaxation of the sheet on the film with PET-MAD and D3, 16 runs (180 atoms): 346 to 1,349 s each on 4 vCPUs (AMD EPYC, Intel Xeon).", "r²SCAN+rVV10 relaxation of the stack in our DFT code, 16 runs (180 atoms): 44 to 125 s each on 16 vCPUs (AMD EPYC, Intel Xeon)."]}